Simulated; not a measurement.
{"formula": "TaCrRh6", "space_group": "P4/mmm", "property": "magnetic ground state among collinear orders", "method": {"name": "r²SCAN", "program": "dft", "known_error": "On metals of V to Ni other than oxides and halides in our tests, it told rightly whether a magnet has a net moment or is an antiferromagnet in 82 of 96, made strong magnets' net moments 14% too large on average, and gave moments to 13 of 22 that have no magnetic order. Its competing phases and elements may have used any of our builds. Put on one zero, their energies agreed within 0.13 meV per atom in nine of ten, but about one magnetic run in fifty ended in another state."}, "notes": ["The moments are spins alone, and a site's is that within a sphere whose radius is about 0.4 of its atom's shortest bond.", "The values with spin–orbit coupling rest on a further run, with no atom moved and the spins started along c. All the others leave it out.", "r²SCAN puts the magnetic metals Cr, Fe and Co too low in energy beside many of their compounds, so one that has been made can seem unstable, most of all where that element is among its competing phases.", "Plain r²SCAN's moments in the antiferromagnetic metals that we tested were about right where the measured ones are large, but 1 to 2 μB too high where those are about 2 μB or less. Plain r²SCAN also gives moments, small or large, to many metals that have no magnetic order."], "caution": "Some of these results are doubtful; see the notes after them.", "structure": {"cell": {"a": 5.422, "c": 3.819}, "sites": [["Ta", "1a", 0, 0, 0], ["Cr", "1c", 0.5, 0.5, 0], ["Rh", "2f", 0, 0.5, 0], ["Rh", "4k", 0.2525, 0.2525, 0.5]], "relaxed_in": "r²SCAN", "starting_structure": "a calculated one from the Alexandria database"}, "values": {"magnetic_order": "antiferromagnetic", "kind_of_order_is_decided_in_this_method": true, "net_moment_μB_per_formula_unit": 0.0, "site_moments_μB": {"Cr": [2.75, -2.75]}, "with_spin_orbit": {"sizes_of_spin_moments_μB": {"Cr": 2.76}}, "without_it_on_the_same_k_points": {"sizes_of_spin_moments_μB": {"Cr": 2.76}}, "list_of_orders": [{"order": "the ground state's order (spins opposed in none of the Cr–Cr pairs at 3.82 Å and all at 5.42 Å)", "energy_meV_per_magnetic_atom": -14.8}, {"order": "parallel spins", "energy_meV_per_magnetic_atom": 0}, {"order": "spins opposed in none of the Cr–Cr pairs at 3.82 Å and half at 5.42 Å", "energy_meV_per_magnetic_atom": 0.7}, {"order": "spins opposed in all of the Cr–Cr pairs at 3.82 Å and none at 5.42 Å", "energy_meV_per_magnetic_atom": 7.6}]}, "ground_state": {"method": "r²SCAN", "program": "dft", "energy_above_hull_meV_per_atom": 33}, "notes_on_the_results": {"notes": ["By their coarse meshes of k-points, the list's energies can be several meV off.", "Spins are parallel out to 3.82 Å, and opposed in all of the Cr–Cr pairs at 5.42 Å and in all at 6.63 Å. The spins form alternating (110) layers, 3.8 Å apart.", "This is the lowest state found from seven collinear starts. The list's distances and energies, per Cr, are from rougher runs with fewer k-points, on the structure relaxed from parallel spins. With the two compared states relaxed and with the full k-points, this state lies 16.1 meV per Cr below parallel spins. The list leaves out further states, from +49 up."]}}